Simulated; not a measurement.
{"formula": "LiInTe2", "space_group": "I-42d", "property": "second-order optical susceptibility", "method": {"name": "r²SCAN perturbation theory to third order, for the electrons at low frequency with the ions held, on the structure from r²SCAN+rVV10", "program": "The DFT code, with our own scripts for the figures over directions", "known_error": "In our tests on 17 crystals with gaps over 1.5 eV in r²SCAN, a main entry was typically 15% from the one measured with infrared light and at worst 3 times it, in NaNO₂, and small entries were far rougher."}, "notes": ["The response has local fields but no excitons, and keeps r²SCAN's own gap, which is about 2.0 eV on its k-mesh, though a mesh can miss the band edges.", "d is half of χ⁽²⁾, in Voigt's notation with x, y and z along a, b and c. Symmetry, and Kleinman's at low frequency, gives the entries that aren't listed, and all change sign in the inverted crystal.", "A powder's d is Kurtz and Perry's root mean square over orientations, which ignores phase matching. The largest d is a size, without its sign.", "A direction in square brackets is a lattice vector's.", "The values leave out spin–orbit coupling.", "The remaining notes are on the crystal's structure and ground state.", "The gap in r²SCAN+rVV10 is typically 20 to 30% too narrow, by our tests.", "With spin–orbit coupling a gap in r²SCAN+rVV10 is usually too narrow, so it needn't be nearer the real one than the gap without."], "values": {"powder_d_pm_per_V": 38.9, "largest_d_with_pump_and_harmonic_polarised_alike_pm_per_V": 53.1, "light_polarised_for_that_d": "along [221]", "d_pm_per_V": {"d14": 46.0}, "refractive_indices_for_light_polarised": {"across c": 2.511, "along c": 2.589}, "miller_ratio_pm_per_V": 0.242}, "structure": {"cell": {"a": 6.441, "c": 12.598}, "sites": [["Li", "4a", 0, 0, 0], ["In", "4b", 0, 0, 0.5], ["Te", "8d", 0.2422, 0.25, 0.125]], "relaxed_in": "r²SCAN+rVV10", "starting_structure": "a calculated one from the Materials Project"}, "ground_state": {"method": "r²SCAN+rVV10", "program": "dft", "energy_above_hull_meV_per_atom": 0, "magnetic_order": "none"}, "notes_on_the_results": {"notes": ["Miller's ratio is the powder's d over the cube of the mean linear susceptibility. The run bounds its own numerical error at 0.01 pm/V in an entry of d."]}, "run_times": {"this_property": ["r²SCAN DFPT Raman tensors and χ⁽²⁾ with their ground state (8 atoms, 4×4×4 k-mesh, 7×7×7 k-mesh for the density and further k-points of its own for the field's response): 67 s on 16 vCPUs (AMD EPYC)."]}}